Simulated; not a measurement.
{"formula": "KAg5Cl6", "space_group": "C2/m", "property": "spin–orbit splittings at the band edges", "method": {"name": "r²SCAN with spin–orbit coupling", "program": "dft", "known_error": "In our tests on 11 semiconductors with no atom heavier than tellurium, r²SCAN's split-off energies were typically 5% under the measured ones (in Carrier and Wei, arXiv:cond-mat/0403409), while its gaps are usually too narrow, and its spin splittings have had only one test against measurement (Sakano et al., arXiv:1205.3005)."}, "notes": ["The bands, and so the gap, were made self-consistent with spin–orbit coupling, with no atom moved.", "The crystal has an inversion, which with time reversal keeps every level twofold, so no band's spins are split.", "Coordinates of k are in the reciprocal axes of the conventional cell.", "The remaining notes are on the crystal's structure and ground state.", "r²SCAN puts Cu's and Ag's filled d levels too high, so such a compound's gap is typically 1 to 2 eV too narrow, and can close."], "values": {"r²SCAN_gap_without_the_coupling_eV": 2.0, "r²SCAN_gap_with_the_coupling_eV": 1.97, "valence_top_at": "zone-boundary point k = (0, 1, 0)", "conduction_bottom_at": "Γ", "valence_spin_splitting_meV": 0, "valence_spin_splitting_coefficient_α_eV_Å": 0, "conduction_spin_splitting_meV": 0, "conduction_spin_splitting_coefficient_α_eV_Å": 0}, "structure": {"cell": {"a": 6.936, "b": 11.997, "c": 6.911, "beta": 109.2}, "sites": [["K", "2a", 0, 0, 0], ["Ag", "2d", 0, 0.5, 0.5], ["Ag", "4g", 0, 0.3317, 0], ["Ag", "4h", 0, 0.1614, 0.5], ["Cl", "4i", 0.2615, 0, 0.7275], ["Cl", "8j", 0.2278, 0.3212, 0.7455]], "relaxed_in": "r²SCAN", "starting_structure": "a calculated one from the Alexandria database"}, "ground_state": {"method": "r²SCAN", "program": "dft", "energy_above_hull_meV_per_atom": 12, "magnetic_order": "none"}, "notes_on_the_results": {"notes": ["Without the coupling, the valence edge at the zone-boundary point k = (0, 1, 0) has three levels within 193 meV. With it, the second pair of levels there lies 72 meV lower than the first, and the third 200 meV lower. The closest fit to one threefold level has a split-off energy of 56 meV. That doesn't count as a value, since unrelated levels can fit an energy so far under their spread by chance.", "Without the coupling, the conduction edge isn't a threefold level that lies clear of the other bands, so it gets no split-off energy."]}, "run_times": {"this_property": ["r²SCAN+SOC single point with band energies (12 atoms, 36 k-points, with a search for the band edges over many further k-points): 15 s on 16 vCPUs (Intel Xeon)."]}}